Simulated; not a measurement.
{"formula": "NbCoNiGa", "space_group": "F-43m", "property": "plasma frequency and Fermi velocity", "method": {"name": "r²SCAN", "program": "The DFT code and BoltzTraP2 26.3.1", "known_error": "In our tests on 28 metals, its plasma frequencies missed the measured ones by 13% in the median and were mostly too high, most of all in the magnets Fe and FeSn, at 1.7 and 2.6 times the measured."}, "notes": ["BoltzTraP2 interpolated the bands from 12546 irreducible k-points. The sums over the Fermi surface are at 300 K, without spin–orbit coupling, averaged over magnetic domains. The plasma frequency is Drude's, unscreened. All electrons are taken to have one mean free path λ, which isn't calculated. Correlations that make electrons heavier are left out.", "These are the figures of the magnetic order that is given, and can change much with that order.", "The remaining notes are on the crystal's structure and ground state.", "r²SCAN puts the magnetic metals Cr, Fe and Co too low in energy beside many of their compounds, so one that has been made can seem unstable, most of all where that element is among its competing phases.", "r²SCAN can give a metal moments that are too large, or that the real one lacks, and can choose the wrong order."], "caution": "The crystal's structure or ground state is in some doubt; see the notes after the results.", "structure": {"cell": {"a": 5.949}, "sites": [["Nb", "4a", 0, 0, 0], ["Co", "4c", 0.25, 0.25, 0.25], ["Ni", "4d", 0.75, 0.75, 0.75], ["Ga", "4b", 0.5, 0.5, 0.5]], "relaxed_in": "r²SCAN", "starting_structure": "a calculated one from the Alexandria database"}, "values": {"plasma_frequency_eV": 1.4, "rms_fermi_velocity_1e5_m_per_s": 1.4, "resistivity_times_mean_free_path_1e-16_ohm_m2": 44.8}, "ground_state": {"method": "r²SCAN", "program": "dft", "energy_above_hull_meV_per_atom": 63, "magnetic_order": "antiferromagnetic"}, "notes_on_the_results": {"notes": ["On their own k-mesh, these sums have 0.50 states per eV and atom at the Fermi level.", "The remaining notes are on the crystal's structure and ground state.", "The crystal's relaxation began in space group I-4m2 with 4 atoms in the primitive cell, and ended within 0.03 Å of the higher symmetry of space group F-43m.", "In its magnetic order, a distortion strains the crystal by up to 0.5% and shifts atoms by up to 0.03 Å, which is averaged out in the structure that is given."]}, "run_times": {"this_property": ["r²SCAN single point with band energies, 32 runs (8 atoms, 864 k-points, spin-polarised): from 21 s (bands at 98 k-points) to 45 s (bands at 784 k-points) on 16 vCPUs (AMD EPYC), summing to 18 min.", "BoltzTraP2, band interpolation and Boltzmann transport, 4 runs (8 atoms, 6 bands): from 5 s (98 irreducible k-points) to 20 s (1,513 irreducible k-points) on 4 vCPUs (AMD EPYC), summing to 36 s.", "BoltzTraP2, band interpolation and Boltzmann transport, 2 runs (8 atoms, 6 bands): 84 s (4,336 irreducible k-points) and 12 min (12,546 irreducible k-points) on 32 vCPUs (AMD EPYC).", "Together these used 12 vCPU-hours."]}}